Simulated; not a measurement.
{"step": "SiH3CH3* → CH3* + SiH3*", "covered_by": "CH3*, 8 in the cell, or 8.2 a nm²", "face": "CsCl-type RuSi(110)", "about": "Part of a network of reactions for the thermal atomic layer deposition of RuSi on itself. The slab was cut from the crystal at rev-vdW-DF2's lattice (a = 2.931 Å), and is 6.3 Å thick, with its lowest 50% of atoms held and Ru and Si outermost. In rev-vdW-DF2 it had the lowest surface energy of 8 endings of 5 low-index faces that aren't polar, each in its smallest cell, at chemical potentials midway between those of the film's equilibria with its two neighbouring solids. In rev-vdW-DF2's tests of this slab with Cl, CO and an adatom, a finer k-mesh than the energies' moved an energy of adsorption by up to 0.03 eV (1.5%), a wider cell (where the site was the same) by 0.02 eV (1.1%), and more held layers by 0.04 eV (2.2%), where the percentages are of those energies' mean size. The film is taken to be this form of the crystal, though it may grow in another, or be amorphous.", "method": "Plane-wave PAW DFT in our DFT code. rev-vdW-DF2 made the structures and vibrations, from starts that learned potentials proposed, and r²SCAN+rVV10, optB88-vdW and RPBE are single points on those structures. optB88-vdW is close kin to rev-vdW-DF2, so their agreement shows little. RPBE has no dispersion, so it binds large fragments too weakly, to the slab and to each other. A star marks what is adsorbed. Energies are electronic, with no zero-point energy unless they say so. PET-MAD ran with D3 dispersion. The slab is Ru32Si32, with its lowest 32 atoms held, in a cell of 0.97 nm² by 22.5 Å, with a dipole correction. Its k-mesh is 2×2 shifted for structures and 3×3 for energies, which are extrapolated from a Gaussian smearing of 0.2 eV. Each energy had a search for lower electronic states. rev-vdW-DF2's also tested for a magnet, and the other methods have spin only where it found one. In a bond or a structure the slab's atoms are marked (s) and the layer's (l), and z is from the slab's highest atom under the layer alone. Atoms count as bonded within 1.22 times the sum of their covalent radii plus 0.1 Å, and hollows of different stacking aren't told apart. Wavenumbers are with the slab held still, so by the reduced mass the stretch of a bond to one of its atoms is too low, by up to about half where that atom is much the lighter. The layer is held still too, so the stretch of a heavy atom's bond to one of its light atoms can be several times too low. The layer's copies are spectators, and whatever the equation names is added to them. Every structure has that same count, which stay whole on the slab but are arranged anew, and its energy is taken against the layer alone, as its own search arranged it, which needn't be the lowest way. What is added can squeeze the spectators into the rest of a small cell, which can cost more than on a wide face at this coverage. Only a metal atom that is added, bare or in a complex, may bond to spectators, and not if one of its ligands is their like. Any other bond to one counts as another species, and so as another step. Whether such a layer would form, or last at a process's temperature, isn't tested here. Each reactant and product is at its lowest found, in a cell of its own with the whole layer. But SiH3CH3* was sought by landing the free molecule, so a lower form may lie behind a barrier. A path may pass through such a form, and the values still count from the given one.", "the_layer_alone_in_rev-vdW-DF2": {"copies_by_their_bonds": {"C to 1 Ru": 4, "C to 1 Si": 4}, "it_rebuilds_the_face": "It moves atoms of the slab by up to about 0.8 Å."}, "search": "The learned potential PET-MAD began 18 scans and 40 guesses with the bonds half made, tried tops in 96 further arrangements of the spectators, and refined the lowest. DFT tried 1 of its lowest paths, and a lower one may exist. Moves between sites, of the spectators too, are taken to be faster than the step.", "known_errors": ["Against 15 barriers of small molecules on Ru, Rh, Ir and NiAl, derived from measurements (three are those of functionals that match molecular beams, one of them RPBE), the mean absolute error was 0.41 eV (46% of the mean size) in rev-vdW-DF2, 0.50 (55%) in r²SCAN+rVV10, 0.35 (39%) in optB88-vdW and 0.16 (18%) in RPBE. On average rev-vdW-DF2 put the 7 from the gas 0.56 eV (77%) too low, the 5 splittings on the surface 0.29 eV (31%) too low and the 3 recombinations 0.28 eV (22%) too high. In rev-vdW-DF2, 29 differences between them of over 0.2 eV (0.87 on average) were 58% off, and 86% had the right sign. So rev-vdW-DF2 missed our pass mark (0.2 eV and 25%, with differences under 50% off and 85% right in sign). RPBE met it. Trends between faces are barely tested. No measured case had a halogen, a precursor or a large ligand, or was on Mo or a silicide.", "That check is of clean faces. Among spectators only two values were checked, water's binding among O on Ru and CO's barrier to burning among O on Rh (with 0.44 of a layer, against the measured 0.5), and the mean absolute error was 0.18 eV (20% of the mean size) in rev-vdW-DF2, 0.33 (37%) in r²SCAN+rVV10, 0.18 (21%) in optB88-vdW and 0.27 (30%) in RPBE. These are too few for a pass.", "A lower arrangement may exist. A fragment that is no step's reactant has seldom had such a start.", "Of 161 random states and tops on covered faces, a search twice as long from another seed found one lower by over 0.1 eV for 29 (18%), by 1.12 eV at most, and only a higher one for 25. It found one for 1 of the 2 that had none.", "In 14 random cases with no spin in the narrower cells, VASP's r²SCAN+rVV10 gave the saddles' heights over their two ends within 0.008 eV of this program's on average (1.0% of their mean size), and 0.04 eV at worst."], "outcome": "The top is a saddle that was converged on DFT's forces, with a negative curvature along its mode. DFT relaxations from its two sides gave the structures before and after it. Those could stop at 0.05 eV/Å, so either may be a shelf and no true minimum. The saddle's mode hardly changes the reacting C–Si distance, so it's mainly another motion, such as a turn, a slide or an approach to the slab.", "top_above_the_reactants_eV": {"covered": {"rev-vdW-DF2": 2.2, "r²SCAN+rVV10": 2.22, "optB88-vdW": 2.21, "RPBE": 2.55, "range": "0.35 eV, 15% of their mean size (0.02 eV without RPBE)"}, "clean": {"rev-vdW-DF2": 1.39, "r²SCAN+rVV10": 1.45, "optB88-vdW": 1.36, "RPBE": 1.49}}, "top_above_the_free_molecule_eV": {"covered": {"rev-vdW-DF2": 1.89, "r²SCAN+rVV10": 1.9, "optB88-vdW": 1.91, "RPBE": 3.48, "range": "1.59 eV, 69% of their mean size (0.02 eV without RPBE)", "signs": "agree"}, "clean": {"rev-vdW-DF2": -0.26, "r²SCAN+rVV10": -0.41, "optB88-vdW": -0.11, "RPBE": 0.6}}, "top_above_the_products_eV": {"covered": {"rev-vdW-DF2": 0.93, "r²SCAN+rVV10": 1.1, "optB88-vdW": 1.1, "RPBE": 0.98, "range": "0.17 eV, 17% of their mean size (0.17 eV without RPBE)"}, "clean": {"rev-vdW-DF2": 0.7, "r²SCAN+rVV10": 0.64, "optB88-vdW": 0.72, "RPBE": 0.71}}, "reaction_energy_eV": {"covered": {"rev-vdW-DF2": 1.27, "r²SCAN+rVV10": 1.11, "optB88-vdW": 1.11, "RPBE": 1.56, "range": "0.45 eV, 36% of their mean size (0.16 eV without RPBE)", "signs": "agree"}, "clean": {"rev-vdW-DF2": 0.69, "r²SCAN+rVV10": 0.81, "optB88-vdW": 0.63, "RPBE": 0.78}}, "rise_of_the_top_from_the_clean_face_eV": {"rev-vdW-DF2": 2.15, "r²SCAN+rVV10": 2.3, "optB88-vdW": 2.02, "RPBE": 2.88, "range": "0.86 eV, 37% of their mean size (0.28 eV without RPBE)", "signs": "agree"}, "entrance": {"about": "A rough estimate of what it costs to get through the layer. PET-MAD pressed the molecule through the layer onto the slab and lifted it off in several ways, and DFT relaxed only the highest point of the lowest one or two, with the height of its centre held and springs that keep its bonds from stretching far, which can raise it. A point whose layer then moved by over 0.8 Å is passed over, so the easiest way in may be lower. It lay 1.8 Å from the slab. That is no saddle, it includes any rearranging of the layer, and the factor has no entropy. In rev-vdW-DF2 it takes 1.1 eV/Å to hold it there, so it's on a steep slope, and the top lies elsewhere.", "above_the_free_molecule_eV": {"optB88-vdW": 0.26, "RPBE": 1.61, "signs": "agree"}, "°C": [200, 300, 400], "log10_Boltzmann_factor": {"rev-vdW-DF2": [-4.8, -4.0, -3.4], "r²SCAN+rVV10": [-4.8, -3.9, -3.3], "optB88-vdW": [-2.8, -2.3, -2.0], "RPBE": [-17.1, -14.1, -12.0], "range": [14.3, 11.8, 10.0], "range_without_RPBE": [2.0, 1.7, 1.4]}}, "rates": {"about": "By transition-state theory, at kT/h over the highest in free energy of the top and the two sides, with no tunnelling, diffusion or count of equivalent paths. Where two fragments meet, a constant is per site, and is to be multiplied by both coverages. The adsorbate's atoms vibrate harmonically on a rigid slab, with imaginary modes and those under 50 cm⁻¹ raised to that, which understates the entropy of what is loosely bound. They leave out the layer's own vibrations and the entropy of its arrangements.", "°C": [200, 300, 400], "forward": {"rev-vdW-DF2_zero_point_change_to_the_top_eV": -0.02, "rev-vdW-DF2_prefactor_over_the_top_at_300_°C_per_s": "1.0e+12", "log10_rate_constant_per_s": {"rev-vdW-DF2": [-11.2, -7.1, -4.3], "r²SCAN+rVV10": [-11.4, -7.3, -4.4], "optB88-vdW": [-11.3, -7.2, -4.4], "RPBE": [-14.9, -10.2, -6.9], "range": [3.7, 3.1, 2.6], "range_without_RPBE": [0.2, 0.2, 0.1]}}, "backward": {"rev-vdW-DF2_zero_point_change_to_the_top_eV": -0.01, "rev-vdW-DF2_prefactor_over_the_top_at_300_°C_per_s": "1.9e+12", "log10_rate_constant_per_s": {"rev-vdW-DF2": [2.6, 4.3, 5.4], "r²SCAN+rVV10": [0.7, 2.7, 4.1], "optB88-vdW": [0.7, 2.7, 4.2], "RPBE": [2.0, 3.8, 5.0], "range": [1.9, 1.6, 1.3], "range_without_RPBE": [1.9, 1.6, 1.3]}}, "from_the_gas": {"about": "Of an ideal gas that is trapped at every collision, and then either leaves or takes this step, on 15 sites a nm². It assumes a free way to where the path begins, which may be a ready hole in the layer, so the real chance may be orders of magnitude lower, as by the entrance's factor.", "collisions_per_site_and_s_at_10_Pa": [12000.0, 11000.0, 10000.0], "log10_chance_per_collision_if_the_way_in_is_free": {"rev-vdW-DF2": [-26.0, -22.4, -19.8], "r²SCAN+rVV10": [-26.1, -22.5, -19.9], "optB88-vdW": [-26.2, -22.6, -19.9], "RPBE": [-43.0, -36.4, -31.7], "range": [17.0, 14.0, 11.9], "range_without_RPBE": [0.2, 0.2, 0.1]}}}, "in_rev-vdW-DF2": {"apart": {"SiH3CH3*": "Si to 2 Ru and 1 Si; H to 1 Ru (×2)", "CH3*": "C to 1 Ru", "SiH3*": "Si to 2 Ru and 1 Si; H to 1 Ru"}, "along_the_path": {"before": {"eV_against_the_top_on_the_structures_mesh": -2.22, "parting_C1–Si5_Å": 1.9, "bonded": "Si to 2 Ru and 1 Si; H to 1 Ru (×2)"}, "top": {"eV_against_the_top_on_the_structures_mesh": 0.0, "parting_C1–Si5_Å": 2.88, "bonded": "C to 1 Si; Si to 2 Ru and 1 Si; H to 1 Ru (×2)"}, "after": {"eV_against_the_top_on_the_structures_mesh": -0.01, "parting_C1–Si5_Å": 2.88, "bonded": "C to 1 Si; Si to 2 Ru and 1 Si; H to 1 Ru (×2)"}}, "at_the_top": {"bonds_to_the_slab_Å": {"C1–Si(s)": [1.97], "Si5–Ru(s)": [2.26, 2.28], "Si5–Si(s)": [2.55], "H6–Ru(s)": [1.66], "H8–Ru(s)": [1.66]}, "own_bonds_Å": {"C1–H2": 1.1, "C1–H3": 1.09, "C1–H4": 1.1, "Si5–H6": 1.82, "Si5–H7": 1.48, "Si5–H8": 1.78}, "bader_charge_e": -0.22, "bader_charges_e": {"C1": -0.64, "H2": 0.01, "H3": -0.01, "H4": 0.0, "Si5": 1.59, "H6": -0.25, "H7": -0.62, "H8": -0.3}, "work_function_eV": {"the_layer_alone": 4.51, "with_it": 4.25}, "wavenumbers_cm-1": "131 250 293 315 357 383 455 456 512 606 676 722 762 831 856 1222 1411 1428 1838 1870 2192 2943 3005 3048", "to_the_nearest_spectators_Å": ["H6–H(l) 1.91", "H8–H(l) 1.93", "H2–H(l) 1.94"], "structure_Å": "C1 0.00 0.00 2.04; H2 0.66 -0.74 2.52; H3 -1.02 -0.40 2.09; H4 0.04 0.91 2.66; Si5 -1.93 1.82 0.91; H6 -0.38 2.78 0.96; H7 -2.21 2.00 2.35; H8 -2.35 0.09 0.82; Si(s) 0.66 0.39 0.23; Si(s) -3.34 2.89 -0.92; Ru(s) -2.62 0.45 -0.77; Ru(s) -0.48 2.53 -0.68; H(l) 0.49 4.23 1.86; H(l) -2.97 -1.49 1.74; H(l) 2.21 -1.88 2.27"}}, "notes": ["In RPBE the reactant lies above the free molecule at this structure, so barriers and rates from that state mean little there."], "doubts": ["Some of these results are doubtful; see the notes after them."], "notes_on_the_results": {"doubts": ["SiH3CH3*, with the layer, moves an atom of the slab by about 0.98 Å, so it doesn't simply lie on the face as that was cut.", "On PET-MAD 20 of 40 starts of SiH3CH3* on the clean face broke up, so it may split as it lands. Its state is only the lowest that stayed whole.", "CH3*, with the layer, moves an atom of the slab by about 0.94 Å, so it doesn't simply lie on the face as that was cut.", "SiH3*, with the layer, moves an atom of the slab by about 0.92 Å, so it doesn't simply lie on the face as that was cut.", "On a rigid slab the saddle has no imaginary mode, so its lowest one is left out of the rates.", "The top, with the layer, moves an atom of the slab by about 1.15 Å, so it doesn't simply lie on the face as that was cut."]}, "run_times": ["a search for a fragment's layers with the learned potential PET-MAD (120 atoms): 3,605 s on 16 vCPUs (AMD EPYC).", "anneals by molecular dynamics, and relaxations with a learned potential, and not DFT (96 atoms): 115 s on one shared H100.", "relaxations with a learned potential, and not DFT (96 atoms): 2 s on one shared H100.", "rev-vdW-DF2 relaxation of a slab in our DFT code, 5 runs (96 atoms): 44 to 100 s each on 16 vCPUs (AMD EPYC).", "rev-vdW-DF2 single point on a slab in our DFT code, with a search for lower electronic states, 3 runs (96 to 104 atoms): 24 to 276 s each on 16 vCPUs (AMD EPYC, Intel Xeon).", "a search for a fragment's poses with the learned potential PET-MAD (72 atoms): 350 s on 16 vCPUs (AMD EPYC).", "a search for a step's saddles with the learned potential PET-MAD, 2 runs (72 to 104 atoms): 1,031 to 4,275 s each on 16 vCPUs (AMD EPYC, Intel Xeon).", "a search for a fragment's poses among spectators with the learned potential PET-MAD (104 atoms): 1,310 s on 16 vCPUs (Intel Xeon).", "rev-vdW-DF2 search for a saddle and its ends in our DFT code, with the learned potential PET-MAD choosing the steps (104 atoms): 451 s on 16 vCPUs (AMD EPYC).", "r²SCAN+rVV10 single point on a slab in our DFT code, with a search for lower electronic states, 2 runs (96 to 104 atoms): 82 to 106 s each on 16 vCPUs (AMD EPYC).", "optB88-vdW single point on a slab in our DFT code, with a search for lower electronic states, 2 runs (96 to 104 atoms): 40 to 43 s each on 16 vCPUs (AMD EPYC).", "RPBE single point on a slab in our DFT code, with a search for lower electronic states, 2 runs (96 to 104 atoms): 25 to 34 s each on 16 vCPUs (AMD EPYC).", "rev-vdW-DF2 force constants of an adsorbate by finite differences in our DFT code, 2 runs (104 atoms): 190 to 488 s each on 16 vCPUs (AMD EPYC, Intel Xeon)."]}